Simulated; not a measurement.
{"material": "amorphous SiO₂/largely crystalline HfO₂ with an oxide layer of 50% La and 50% Pr", "family": "dipole layers between amorphous silica and largely crystalline hafnia", "design": {"dopant": "Pr", "codopant": "La", "share": 50}, "added_cations_1e14_per_cm2": {"La": 3.63, "Pr": 3.63}, "method": "Learned potentials made this structure. NEP89 quenched the two films, and PET-MAD relaxed them, and then, with every mass set to 25 u, melted the middle of the stack at 5000 K, held it at 3200 K for 4.5 ps, cooled it to 1400 K in 9 ps and then to 100 K, and relaxed it. r²SCAN in our DFT code at 500 eV (PAW, Γ point, dipole correction) then relaxed it for up to 12 steps, towards 0.12 eV/Å. Atoms tagged 0 stayed where the potentials put them, and those tagged 2 moved as one body. The undoped stacks' and crystalline oxides' values were calculated beforehand in our DFT code, with the same PAW files. A threshold shift is the vacuum step of a blank, which is the same stack with a layer of HfO₂, less this stack's. The learned potential is poor for open 4f shells, so it melted La in place of Pr, and only the DFT relaxation tells the two apart. There Pr is trivalent, with its 4f electrons held in the core, so their levels are left out of the gap.", "check_against_measurements": "This method missed its check: for six elements, differences between mean shifts were 0.32 V off, where 0.25 was allowed and predicting no change gives 0.44. That supports a large change's direction, and not its size. The other quantities are unchecked. No measured shift was compared for Pr.", "limits": "There is no silicon channel, gate metal or fixed charge, and the layer was put at the interface by hand. The potentials have no explicit long-range electrostatics. PET-MAD's energies favour large dipoles more than r²SCAN's do, so it probably exaggerates differences between layers. The slab's free faces can set its gap. The melt's height is fixed by an assumed volume for each oxide, which the added thickness mostly repeats.", "note": "This is one small glass. Its step scatters from glass to glass by 0.6 to 1.2 V, depending on the layer, so only the mean of many is a prediction. A state's shares are as our DFT code divides it among the atoms, and another division would give other shares.", "caution": "Some of these results are doubtful; see the notes after them.", "zero_of_the_shifts": "The blank only adds HfO₂ to HfO₂, which should shift nothing, yet its vacuum step lies 0.26 ± 0.05 V from that of the stack with no layer, for an unknown cause. So the zero of these shifts is unsure by about that much, and those from the blank were mostly more negative than the measured ones.", "threshold_shift_of_all_cells_V": {"mean": -0.665, "standard_error": 0.074, "cells": 126, "mean_from_the_stack_with_no_layer": -0.4}, "r2SCAN": {"vacuum_step_hafnia_less_silica_eV": 1.483, "slab_gap_eV": 2.004, "highest_filled_state_shares": {"O": 0.94, "Si": 0.0, "Hf": 0.05, "La": 0.0, "Pr": 0.0}, "lowest_empty_state_shares": {"O": 0.55, "Si": 0.44, "Hf": 0.0, "La": 0.0, "Pr": 0.0}, "threshold_shift_V": -3.11, "largest_force_left_eV_per_angstrom": 0.039, "dopants": {"La": {"effective_coordination_number": 5.3, "oxygen_bond_angstrom": 2.414, "share_of_its_oxygens_on_Si": 0.32, "share_of_its_oxygens_on_Hf": 0.63}, "Pr": {"effective_coordination_number": 5.32, "oxygen_bond_angstrom": 2.414, "share_of_its_oxygens_on_Si": 0.44, "share_of_its_oxygens_on_Hf": 0.56}}, "Si_O_Si_bridges": 42, "oxygens_on_one_Si": 11, "O_O_bonds": 0}, "structure_from_the_learned_potentials": {"cell_angstrom": [10.5, 10.5, 30.0], "elements": "O O O Si O Si Si Si O O O O O O Si O Si Si O O O O O O Si O Si O O Si Si Si O Si O O O Si Si O O O O O O O O Si O O O Si O Si O O O O O O Si O Si O Si O Si O Si O Si O O O O O O O Hf O O O O O O Hf Hf Hf O Hf O Hf O O Hf O O O O O O O O O O Hf O O Hf O O O O Hf O Hf Hf O O O O Hf O Hf O O Hf O O O Hf Hf O O Hf Hf Hf Hf O Hf Hf O O Hf O La O O O O O O O O O Pr Pr Pr Pr O La La O La", "tags": "10100011111111100111100011000101010111110011101110101110000000100111000011211211212212221111122212121121122211221111222221211221111121222221222111111111111111111111", "positions_angstrom": [[6.97, 5.867, 10.828], [4.009, 0.845, 5.96], [2.759, 6.294, 13.345], [4.506, 9.771, 6.075], [3.148, 3.468, 6.428], [2.521, 4.906, 7.024], [3.108, 4.703, 9.914], [9.048, 3.015, 9.47], [8.175, 0.64, 10.648], [5.996, 2.628, 18.73], [0.412, 5.799, 14.681], [0.335, 0.307, 11.254], [1.57, 5.138, 10.291], [6.601, 0.273, 12.582], [4.465, 6.396, 13.289], [4.399, 2.02, 8.32], [7.486, 9.611, 6.267], [3.975, 1.779, 9.881], [5.064, 7.3, 14.485], [5.388, 1.606, 10.666], [7.775, 3.355, 10.376], [7.993, 0.663, 6.125], [10.472, 0.589, 6.51], [8.596, 8.468, 5.852], [6.483, 0.446, 11.019], [3.181, 3.124, 10.304], [9.773, 7.464, 6.408], [3.448, 8.718, 5.364], [9.188, 4.302, 8.538], [1.867, 10.134, 11.008], [3.411, 1.947, 7.023], [7.912, 4.669, 11.415], [0.634, 7.739, 5.519], [1.693, 5.142, 13.853], [2.069, 1.305, 7.681], [2.83, 9.445, 14.792], [0.532, 0.412, 14.345], [9.538, 10.371, 10.426], [0.391, 4.403, 11.172], [10.4, 2.982, 10.421], [2.666, 6.396, 6.316], [0.243, 10.16, 8.906], [9.382, 8.758, 10.285], [4.942, 4.875, 13.401], [1.072, 4.23, 12.627], [9.349, 5.873, 6.336], [5.994, 9.74, 10.054], [2.115, 0.183, 14.022], [1.535, 8.622, 10.244], [8.902, 1.745, 8.404], [5.013, 7.302, 11.916], [9.834, 4.478, 7.049], [4.399, 5.413, 10.518], [9.783, 4.888, 15.567], [2.412, 4.26, 15.008], [1.863, 9.152, 7.204], [10.144, 7.732, 7.985], [6.03, 9.548, 5.494], [9.42, 3.087, 6.244], [0.948, 4.583, 7.198], [9.185, 1.55, 6.804], [3.348, 5.159, 8.381], [5.533, 6.572, 10.526], [7.209, 9.273, 7.83], [2.166, 7.961, 6.09], [6.693, 1.914, 15.176], [0.181, 8.487, 9.314], [9.488, 5.23, 11.258], [1.078, 0.036, 7.566], [4.611, 9.432, 7.673], [5.838, 8.989, 8.628], [5.655, 7.423, 9.016], [3.159, 9.397, 18.894], [4.707, 4.657, 16.857], [1.706, 4.308, 24.584], [3.096, 3.062, 18.474], [0.691, 2.501, 18.794], [4.145, 0.799, 24.633], [9.902, 0.957, 19.141], [8.003, 0.514, 19.66], [1.742, 2.561, 22.627], [8.816, 2.895, 19.701], [1.705, 0.808, 24.58], [6.958, 7.802, 24.584], [0.434, 0.811, 20.956], [5.583, 4.302, 23.11], [0.335, 4.304, 23.108], [8.251, 6.051, 24.208], [0.676, 4.303, 20.864], [6.989, 2.415, 20.419], [9.292, 0.866, 17.191], [2.146, 6.027, 20.577], [6.028, 9.211, 18.781], [4.148, 4.301, 24.634], [5.583, 0.8, 23.111], [9.396, 0.804, 24.636], [6.03, 6.255, 18.834], [1.744, 9.552, 22.626], [8.779, 5.704, 19.52], [9.399, 4.303, 24.634], [4.671, 0.169, 16.367], [0.841, 6.127, 18.965], [9.714, 2.555, 22.818], [3.464, 6.037, 18.96], [8.381, 5.608, 15.709], [8.249, 9.55, 24.209], [9.719, 9.556, 22.82], [4.466, 2.55, 22.82], [6.916, 9.55, 20.517], [3.32, 4.258, 20.724], [6.993, 6.053, 22.625], [9.717, 6.053, 22.815], [3.1, 7.822, 20.773], [4.642, 4.216, 18.838], [5.766, 7.781, 20.984], [10.167, 4.316, 19.086], [8.248, 2.552, 24.211], [4.468, 9.55, 22.818], [6.994, 9.547, 22.627], [6.958, 4.305, 24.581], [1.707, 7.801, 24.578], [3.064, 9.541, 16.88], [1.744, 6.049, 22.622], [9.87, 7.621, 19.29], [4.269, 7.788, 17.127], [4.468, 6.05, 22.818], [0.332, 0.806, 23.11], [5.904, 0.788, 21.042], [2.971, 0.832, 20.634], [6.167, 4.317, 20.82], [1.903, 9.628, 20.498], [2.19, 2.579, 20.351], [9.399, 7.801, 24.63], [8.283, 8.013, 20.492], [0.335, 7.802, 23.106], [5.586, 7.8, 23.111], [2.999, 6.05, 24.206], [2.998, 2.552, 24.209], [4.148, 7.8, 24.634], [7.102, 6.193, 20.492], [2.999, 9.549, 24.208], [6.991, 2.551, 22.628], [6.955, 0.801, 24.581], [4.486, 7.848, 19.199], [8.902, 7.943, 17.588], [1.193, 2.341, 16.221], [0.217, 9.532, 19.076], [2.445, 10.084, 12.472], [1.543, 0.322, 16.994], [2.937, 1.546, 14.337], [0.04, 4.574, 17.028], [0.586, 7.761, 21.012], [9.822, 3.374, 14.943], [7.696, 4.013, 12.84], [7.093, 9.244, 15.673], [4.731, 3.279, 14.987], [5.294, 9.644, 14.305], [6.761, 7.05, 16.544], [2.489, 6.1, 16.826], [2.921, 0.51, 10.12], [8.341, 2.061, 13.799], [10.202, 9.358, 16.249], [1.506, 8.074, 16.762], [6.753, 0.569, 17.25]]}, "structure_after_r2SCAN": {"cell_angstrom": [10.5, 10.5, 30.0], "elements": "O O O Si O Si Si Si O O O O O O Si O Si Si O O O O O O Si O Si O O Si Si Si O Si O O O Si Si O O O O O O O O Si O O O Si O Si O O O O O O Si O Si O Si O Si O Si O Si O O O O O O O Hf O O O O O O Hf Hf Hf O Hf O Hf O O Hf O O O O O O O O O O Hf O O Hf O O O O Hf O Hf Hf O O O O Hf O Hf O O Hf O O O Hf Hf O O Hf Hf Hf Hf O Hf Hf O O Hf O La O O O O O O O O O Pr Pr Pr Pr O La La O La", "tags": "10100011111111100111100011000101010111110011101110101110000000100111000011211211212212221111122212121121122211221111222221211221111121222221222111111111111111111111", "positions_angstrom": [[6.988, 5.868, 10.828], [4.009, 0.845, 5.96], [2.783, 6.336, 13.349], [4.506, 9.771, 6.075], [3.148, 3.468, 6.428], [2.521, 4.906, 7.024], [3.113, 4.704, 9.923], [9.059, 3.019, 9.481], [8.158, 0.648, 10.63], [6.101, 2.608, 18.718], [0.419, 5.818, 14.654], [0.33, 0.305, 11.253], [1.572, 5.151, 10.268], [6.602, 0.235, 12.567], [4.49, 6.431, 13.286], [4.399, 2.02, 8.32], [7.486, 9.611, 6.267], [3.96, 1.775, 9.885], [5.166, 7.333, 14.435], [5.362, 1.613, 10.684], [7.778, 3.362, 10.364], [7.993, 0.663, 6.125], [10.472, 0.589, 6.51], [8.596, 8.468, 5.852], [6.465, 0.452, 11.022], [3.157, 3.118, 10.285], [9.773, 7.464, 6.408], [3.448, 8.718, 5.364], [9.188, 4.302, 8.538], [1.872, 10.142, 11.006], [3.411, 1.947, 7.023], [7.924, 4.663, 11.43], [0.634, 7.739, 5.519], [1.721, 5.183, 13.865], [2.069, 1.305, 7.681], [2.959, 9.474, 14.735], [0.614, 0.404, 14.32], [9.515, 10.364, 10.475], [0.407, 4.417, 11.182], [10.422, 2.994, 10.412], [2.666, 6.396, 6.316], [0.243, 10.16, 8.906], [9.372, 8.759, 10.287], [4.947, 4.904, 13.329], [1.124, 4.266, 12.616], [9.349, 5.873, 6.336], [5.976, 9.772, 10.026], [2.202, 0.212, 14.014], [1.531, 8.623, 10.238], [8.902, 1.745, 8.404], [4.98, 7.311, 11.866], [9.834, 4.478, 7.049], [4.441, 5.368, 10.482], [9.818, 4.899, 15.568], [2.44, 4.301, 15.019], [1.863, 9.152, 7.204], [10.144, 7.732, 7.985], [6.03, 9.548, 5.494], [9.42, 3.087, 6.244], [0.948, 4.583, 7.198], [9.185, 1.55, 6.804], [3.348, 5.159, 8.381], [5.542, 6.557, 10.53], [7.209, 9.273, 7.83], [2.166, 7.961, 6.09], [6.658, 1.896, 15.132], [0.172, 8.496, 9.325], [9.499, 5.233, 11.242], [1.078, 0.036, 7.566], [4.611, 9.432, 7.673], [5.838, 8.989, 8.628], [5.655, 7.423, 9.016], [3.218, 9.339, 18.856], [4.76, 4.625, 16.826], [1.824, 4.285, 24.562], [3.18, 3.027, 18.439], [0.775, 2.489, 18.762], [4.263, 0.776, 24.612], [9.984, 0.941, 19.126], [8.086, 0.494, 19.622], [1.86, 2.539, 22.606], [8.919, 2.866, 19.698], [1.823, 0.785, 24.559], [7.076, 7.78, 24.563], [0.543, 0.804, 20.916], [5.701, 4.28, 23.089], [0.453, 4.282, 23.087], [8.369, 6.028, 24.187], [0.777, 4.283, 20.845], [7.09, 2.401, 20.415], [9.393, 0.898, 17.153], [2.254, 5.996, 20.567], [6.128, 9.181, 18.743], [4.266, 4.278, 24.613], [5.701, 0.778, 23.09], [9.514, 0.781, 24.615], [6.155, 6.253, 18.79], [1.862, 9.53, 22.605], [8.895, 5.681, 19.552], [9.517, 4.28, 24.612], [4.744, 0.116, 16.386], [0.964, 6.099, 18.93], [9.832, 2.533, 22.797], [3.586, 5.998, 18.967], [8.406, 5.596, 15.693], [8.367, 9.528, 24.188], [9.837, 9.533, 22.799], [4.584, 2.528, 22.799], [7.006, 9.528, 20.494], [3.423, 4.208, 20.699], [7.111, 6.031, 22.603], [9.835, 6.031, 22.793], [3.206, 7.798, 20.759], [4.727, 4.168, 18.812], [5.857, 7.762, 20.953], [10.255, 4.296, 19.09], [8.366, 2.53, 24.19], [4.586, 9.527, 22.797], [7.112, 9.525, 22.606], [7.076, 4.282, 24.559], [1.825, 7.779, 24.556], [3.116, 9.469, 16.849], [1.862, 6.027, 22.6], [9.961, 7.593, 19.282], [4.337, 7.732, 17.095], [4.586, 6.028, 22.796], [0.45, 0.784, 23.089], [6.013, 0.768, 21.019], [3.069, 0.796, 20.588], [6.266, 4.303, 20.79], [1.993, 9.596, 20.47], [2.274, 2.538, 20.341], [9.517, 7.778, 24.609], [8.375, 8.003, 20.457], [0.453, 7.779, 23.084], [5.704, 7.778, 23.09], [3.117, 6.027, 24.185], [3.116, 2.53, 24.188], [4.266, 7.777, 24.613], [7.196, 6.179, 20.47], [3.117, 9.527, 24.187], [7.109, 2.529, 22.606], [7.073, 0.779, 24.559], [4.576, 7.82, 19.18], [8.988, 7.873, 17.567], [1.226, 2.316, 16.267], [0.286, 9.505, 19.043], [2.493, 10.144, 12.441], [1.618, 0.279, 16.955], [3.022, 1.582, 14.312], [0.093, 4.588, 17.012], [0.691, 7.73, 20.98], [9.867, 3.385, 14.934], [7.74, 3.983, 12.838], [7.247, 9.282, 15.667], [4.732, 3.308, 14.933], [5.398, 9.678, 14.361], [6.843, 7.099, 16.573], [2.538, 6.041, 16.882], [2.906, 0.504, 10.07], [8.388, 2.033, 13.881], [10.229, 9.334, 16.23], [1.573, 8.051, 16.641], [6.795, 0.594, 17.284]]}, "notes_on_the_results": {"known_limit": "Where our DFT code holds a lanthanide's 4f shell in the core, it uses pslibrary's PAW files with an added f projector. That projector was set by agreement with VASP, so a repeat in VASP isn't wholly independent. "}, "run_times": ["melt and quench of 2 cells with the learned potential PET-MAD, 64 runs (164 atoms): 2,612 to 6,873 s each on 4 vCPUs (AMD EPYC, Intel Xeon).", "r²SCAN relaxation in our DFT code, 126 runs (164 atoms): 172 to 1,145 s each on 16 vCPUs (AMD EPYC, Intel Xeon).", "HSE06 single point in our DFT code, 4 runs (164 atoms): 485 to 807 s each on 16 vCPUs (AMD EPYC, Intel Xeon)."]}